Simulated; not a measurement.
{"material": "amorphous Ge₃₈Si₂₇Te₃₅", "nominal_atomic_percent": {"Ge": 38.0, "Si": 27.0, "Te": 35.0}, "how_its_cells_were_made": "A learned potential (a NEP) cooled 6 melts of about 100 atoms (starting temperature 1200 K) at 0.7 K/ps, under 0.3 GPa, and another, PET-MAD, annealed them. VASP, in r²SCAN+rVV10 without spin, then relaxed each glass's atoms and volume at 0 K. The melts were cooled under a load, which was chosen to bring six trial glasses near their measured densities. So fast a quench leaves more disorder than a real glass has, and the composition may really crystallise or unmix.", "cell": "Number 6 of 6. One cell's values scatter about the glass's.", "atoms_in_the_cell": {"Ge": 38, "Si": 27, "Te": 35}, "structure": {"method": "A learned potential's quench, last relaxed in r²SCAN+rVV10 by our DFT code.", "cubic_cell_side_angstrom": 14.191, "positions_angstrom": {"Ge": [[9.22, 11.9, 9.5], [3.11, 12.89, 1.99], [5.09, 5.88, 10.03], [11.78, 0.15, 8.93], [4.46, 3.98, 8.62], [5.71, 7.86, 8.66], [12.62, 0.96, 1.23], [3.29, 6.37, 11.68], [6.21, 9.27, 0.87], [3.44, 4.49, 3.0], [6.6, 2.6, 11.66], [9.42, 8.38, 10.26], [6.42, 5.97, 5.63], [6.64, 5.07, 11.79], [2.11, 4.5, 8.98], [7.63, 2.55, 3.54], [9.17, 11.4, 1.23], [10.8, 13.54, 12.49], [1.4, 11.88, 10.69], [11.62, 2.83, 6.03], [9.07, 7.15, 14.18], [3.44, 8.74, 12.21], [5.85, 8.28, 12.83], [13.38, 1.13, 10.56], [12.19, 8.28, 8.82], [9.77, 14.18, 10.32], [13.42, 0.53, 3.53], [0.93, 7.46, 4.35], [1.36, 13.41, 3.8], [8.14, 10.43, 11.24], [12.14, 6.19, 3.19], [13.05, 6.18, 7.56], [13.24, 13.28, 12.01], [0.86, 9.7, 3.34], [8.7, 2.15, 10.57], [6.29, 12.88, 12.25], [2.9, 4.41, 5.34], [8.0, 7.13, 11.95]], "Si": [[2.55, 10.45, 1.78], [4.95, 2.08, 10.0], [1.22, 1.15, 9.31], [7.18, 1.33, 7.27], [9.82, 5.75, 3.12], [1.23, 6.52, 8.02], [13.5, 2.73, 4.49], [12.68, 7.68, 1.35], [11.02, 0.58, 6.66], [2.4, 6.63, 6.04], [2.95, 1.3, 10.92], [12.39, 3.38, 10.3], [0.64, 2.97, 7.97], [12.62, 3.85, 8.01], [1.88, 9.37, 13.96], [8.51, 8.94, 1.5], [1.38, 5.75, 2.68], [12.9, 7.11, 5.3], [1.68, 4.66, 11.28], [13.64, 4.37, 2.8], [1.28, 2.72, 5.77], [2.91, 10.0, 10.25], [6.07, 2.19, 5.43], [2.27, 0.6, 5.59], [8.79, 14.09, 6.41], [4.35, 0.84, 4.59], [5.03, 4.09, 6.32]], "Te": [[9.39, 4.18, 5.13], [8.23, 3.39, 8.34], [13.52, 5.47, 11.27], [11.91, 13.12, 4.92], [4.24, 8.71, 2.52], [10.34, 3.81, 11.69], [5.2, 10.38, 9.24], [6.43, 11.89, 0.67], [4.93, 5.78, 13.72], [4.84, 12.6, 4.1], [8.78, 8.0, 3.82], [11.91, 11.7, 9.17], [3.34, 13.22, 12.09], [5.86, 5.48, 3.08], [13.08, 3.46, 0.55], [1.78, 13.44, 7.76], [0.07, 10.23, 12.46], [0.23, 13.72, 0.11], [10.21, 10.98, 12.97], [10.12, 0.62, 0.47], [11.49, 7.48, 13.35], [0.84, 6.95, 0.4], [2.1, 2.73, 12.83], [8.58, 14.18, 3.92], [8.97, 4.73, 1.0], [5.71, 14.16, 8.82], [8.33, 11.7, 7.06], [4.6, 7.94, 6.21], [3.46, 1.92, 2.35], [11.77, 9.16, 6.3], [8.21, 7.79, 7.97], [0.73, 11.31, 5.31], [6.34, 1.05, 13.69], [12.73, 10.06, 2.11], [1.22, 9.0, 8.6]]}}, "density": {"method": "The volume that VASP's r²SCAN+rVV10 gave after the learned potential's quench.", "known_error": "It was about 4% under the measured density in 32 chalcogenide glasses and films.", "g_per_cm3": 4.64}, "thermal_conductivity": {"method": "Calculated by the harmonic theory of Allen and Feldman, in r²SCAN+rVV10 without spin, by our plane-wave PAW DFT code. That relaxed the cell's atoms again at its volume, to 0.003 eV/Å, and found its force constants by perturbation theory, at 300 eV and Γ. They were interpolated to 4×4×4 wavevectors. The long-ranged forces of the Born charges are left out in this cell, where the filled and empty levels at that k-point, which may be a defect's, lie within 0.5 eV, and the levels there are smeared by 0.05 eV. A mode's diffusivity sums its couplings to the others by the heat flux, and we gave that sum's delta function a Gaussian's standard deviation of 0.48 meV, which is four spacings of the lower half of the modes. The modes have Bose–Einstein statistics, and the structure is frozen at every temperature. Anharmonicity, the long free paths of sound waves, any electrons' heat and a film's interfaces are left out.", "known_error": "It usually reads low, and it failed its check on changes. For about 35 chalcogenide glasses and films at room temperature, it gave a median of about 0.75 of the measured value, and 0.6 to 1.15 for eight in ten. Most bulk selenides read about 0.7, as did Ge₂Sb₂Te₅, the best-measured film, while one laboratory's films and two Te-rich glasses mostly read high. It followed the changes among bulk Ge–Ga–Se glasses, but among like tellurides it did worse than assuming none. Other temperatures are unchecked, and many such glasses soften or crystallise below 600 K.", "at_300_k_w_per_m_k": 0.163, "along_x_y_and_z_at_300_k_w_per_m_k": [0.176, 0.16, 0.153], "by_temperature_w_per_m_k": {"100 K": 0.144, "150 K": 0.155, "200 K": 0.159, "250 K": 0.162, "300 K": 0.163, "400 K": 0.165, "500 K": 0.165, "600 K": 0.166}}, "run_times": ["r²SCAN+rVV10 relaxation, perturbation theory and Allen–Feldman sums in our DFT code (100 atoms): 473 s on 16 vCPUs (AMD EPYC)."]}